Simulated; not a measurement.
{"formula": "CaPd5Sn", "space_group": "P4/mmm", "property": "Mössbauer parameters", "of": {"nucleus": "119Sn"}, "method": {"name": "r²SCAN", "program": "dft", "known_error": "In our tests its isomer shifts missed 27 measured ones by 0.12 mm/s on average, and its splittings were typically a quarter off, and too large for tin(II)."}, "notes": ["The parameters are for atoms at rest. Velocities are for the γ ray of 23.87 keV. The splitting has the sign of eQVzz, for the excited level's tabulated quadrupole moment Q of −132 mb (Stone, IAEA, INDC(NDS)-0833, 2021).", "The isomer shift is against CaSnO₃ or SnO₂, from the density at the nucleus by a straight line that is fitted to the measured shifts of 27 sites. How well it ranks similar crystals hasn't been tested.", "Spin–orbit coupling is left out, which can move the gradients at and beside Sn. In our tests it moved some heavy elements' by next to nothing, and Bi's in Bi₂Se₃ by over half."], "structure": {"cell": {"a": 4.108, "c": 7.459}, "sites": [["Ca", "1a", 0, 0, 0], ["Pd", "1c", 0.5, 0.5, 0], ["Pd", "4i", 0, 0.5, 0.2776], ["Sn", "1d", 0.5, 0.5, 0.5]], "relaxed_in": "r²SCAN", "starting_structure": "a calculated one from the Alexandria database"}, "values": {"sites": {"Sn": {"isomer_shift_mm_per_s": 1.62, "quadrupole_splitting_mm_per_s": 0.45, "Vzz_1e21_V_per_m2": -5.38, "asymmetry": 0, "Vzz_axis": "along c"}}}, "ground_state": {"method": "r²SCAN", "program": "dft", "energy_above_hull_meV_per_atom": 87, "magnetic_order": "none"}, "notes_on_the_results": {"notes": ["By Löwdin's projections, Sn's valence shell holds 1.33 s and 2.63 p electrons, of which the p orbital along the axis of Vzz holds 0.94 electrons, and the two across it 0.84 each on average. These counts move charge from anions to cations, so they compare only between sites with like neighbours, and to about 0.03 electron. In our tests an imbalance of under 0.2 electron followed the gradient poorly. In a few test crystals an s electron was worth about +3.6 mm/s of shift, and a p electron −0.4."]}, "run_times": {"this_property": ["r²SCAN single point with electric field gradients (7 atoms, 3,150 k-points): 7 s on 16 vCPUs (AMD EPYC).", "r²SCAN single point with electric field gradients (7 atoms, 1,452 k-points): 39 s on 4 vCPUs (Intel Xeon).", "r²SCAN single point (7 atoms, 720 k-points): 31 s on 4 vCPUs (Intel Xeon).", "Together these used 6.5 vCPU-minutes."]}}